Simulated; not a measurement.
{"formula": "CePtIn4", "space_group": "Cmcm", "property": "electric field gradients and quadrupole couplings", "method": {"name": "r²SCAN", "program": "dft", "known_error": "These runs use the DFT code's usual PAW data, as the ground state did."}, "notes": ["The gradients are for atoms at rest. Vzz is the tensor's principal value of largest size. A coupling is the size of eQVzz/h, for the isotope's tabulated quadrupole moment Q (Stone, IAEA, INDC(NDS)-0833, 2021). A site's number counts its element's sites in the structure's order.", "Spin–orbit coupling is left out, which can move the gradients at and beside Ce, Pt and In. In our tests it moved some heavy elements' by next to nothing, and Bi's in Bi₂Se₃ by over half.", "We haven't compared a gradient at Pt with measurement, so the known error doesn't cover it.", "The gradients are those of the magnetic state, whose order, uneven filling of the orbitals or slight distortion can give a site a gradient or an asymmetry that the structure's symmetry forbids. Where it makes a site's atoms differ, the largest is given. An NQR line leaves out the hyperfine field of that order, which would split it.", "The remaining notes are on the crystal's structure and ground state.", "r²SCAN leaves the 4f electron of trivalent Ce at the Fermi level, which can make an insulator a metal. A partly filled 4f shell has several states in r²SCAN, and a calculation can end in one that is up to 0.1 eV per atom above the lowest.", "r²SCAN can give a metal moments that are too large, or that the real one lacks, and can choose the wrong order."], "caution": "Some of these results are doubtful; see the notes after them.", "structure": {"cell": {"a": 4.557, "b": 16.957, "c": 7.397}, "sites": [["Ce", "4c", 0, 0.3794, 0.25], ["Pt", "4c", 0, 0.7243, 0.25], ["In", "4a", 0, 0, 0], ["In", "4c", 0, 0.5674, 0.25], ["In", "8f", 0, 0.1834, 0.0479]], "relaxed_in": "r²SCAN", "starting_structure": "a calculated one from the Open Quantum Materials Database"}, "values": {"sites": {"Ce": {"Vzz_1e21_V_per_m2": null}, "Pt": {"Vzz_1e21_V_per_m2": 5.32, "asymmetry": 0.11, "Vzz_axis": "along c"}, "In1": {"Vzz_1e21_V_per_m2": -9.01, "asymmetry": 0.99, "isotope": "115In", "quadrupole_coupling_size_MHz": 168, "highest_NQR_line_MHz": 25.7}, "In2": {"Vzz_1e21_V_per_m2": -18.5, "asymmetry": 0.12, "isotope": "115In", "quadrupole_coupling_size_MHz": 346, "highest_NQR_line_MHz": 57.6}, "In3": {"Vzz_1e21_V_per_m2": 8.39, "asymmetry": 0.82, "isotope": "115In", "quadrupole_coupling_size_MHz": 157, "highest_NQR_line_MHz": 24.6}}}, "ground_state": {"method": "r²SCAN", "program": "dft", "energy_above_hull_meV_per_atom": 2, "magnetic_order": "antiferromagnetic"}, "notes_on_the_results": {"notes": ["In 10²¹ V/m², Vzz comes out as +9.0 (asymmetry 0.14) at Ce. That isn't given as a value, since the f shell may be partly filled, and this calculation can't be relied on for which of its orbitals are filled.", "By Löwdin's projections in the DFT code, Pt's d orbitals hold 9.06 electrons, and dxy + dx²−y² − (dxz + dyz)/2 − dz² is −0.02, with z along the axis of Vzz. These counts move charge from anions to cations, so they compare only between sites with like neighbours, and to about 0.03 electron. A positive imbalance makes Vzz more positive, but uneven p orbitals, which aren't counted, often outweigh it.", "The gradient at Pt is what is left of large parts that cancel.", "At In1, In2 and In3, a coarser mesh of k-points may change the gradient by up to a quarter, or by 0.04 × 10²¹ V/m² where it is small.", "Where the asymmetry is near 1, Vzz's sign and axis say little."]}, "run_times": {"this_property": ["r²SCAN single point with electric field gradients (24 atoms, 392 k-points, spin-polarised): 12 min on 60 vCPUs (Intel Xeon).", "r²SCAN single point with electric field gradients on a coarser k-mesh as a check (24 atoms, 180 k-points, spin-polarised): 17 min on 16 vCPUs (Intel Xeon).", "r²SCAN single point, with its SCF unconverged (24 atoms, 180 k-points, spin-polarised): 18 min on 16 vCPUs (AMD EPYC).", "r²SCAN single point (24 atoms, 180 k-points, spin-polarised): 42 min on 32 vCPUs (AMD EPYC).", "Together these used 44 vCPU-hours."]}}